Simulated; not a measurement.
{"formula": "FeCuGe4", "space_group": "I4/mcm", "property": "Bader charges", "method": {"name": "r²SCAN, with Bader's analysis of the density", "program": "our DFT code", "known_error": "In our tests on over 100 crystals, our DFT code's and VASP's mean charges of an element differed by 0.01 e in the median, and by about 0.3 e at most, in perchlorates, where our DFT code's match a calculation with all the electrons."}, "notes": ["A Bader charge is not an oxidation state: in a salt it's usually smaller, and in an alloy it also counts how the atoms share the space.", "Our own script averages the atoms' charges, and gives any maximum of the density on a bond between two like atoms of a non-metal or metalloid to those atoms.", "Electrons between the atoms, as in an electride, count as an atom's unless the density has a maximum there.", "The remaining notes are on the crystal's structure and ground state.", "r²SCAN puts the magnetic metals Cr, Fe and Co too low in energy beside many of their compounds, so one that has been made can seem unstable, most of all where that element is among its competing phases.", "r²SCAN can give a metal moments that are too large, or that the real one lacks, and can choose the wrong order."], "values": {"mean_charges_e": {"Fe": -0.04, "Cu": 0.05, "Ge": 0.0}, "mean_basin_volumes_Å3": {"Fe": 11.3, "Cu": 12.4, "Ge": 16.3}}, "structure": {"cell": {"a": 5.931, "c": 10.124}, "sites": [["Fe", "4a", 0, 0, 0.25], ["Cu", "4c", 0, 0, 0], ["Ge", "16l", 0.1543, 0.6543, 0.1385]], "relaxed_in": "r²SCAN", "starting_structure": "a calculated one from the Alexandria database"}, "ground_state": {"method": "r²SCAN", "program": "our DFT code", "energy_above_hull_meV_per_atom": 195, "magnetic_order": "antiferromagnetic"}, "run_times": {"this_property": ["Our DFT code, r²SCAN single point with Bader charges (24 atoms, 294 k-points, spin-polarised): 74 s on 16 vCPUs (AMD EPYC)."]}}